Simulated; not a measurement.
{"material": "amorphous SiO₂/largely crystalline HfO₂ with an oxide layer of 75% Eu and 25% La", "family": "dipole layers between amorphous silica and largely crystalline hafnia", "design": {"dopant": "Eu", "codopant": "La", "share": 25}, "added_cations_1e14_per_cm2": {"Eu": 5.44, "La": 1.81}, "method": "Learned potentials made this structure. NEP89 quenched the two films, and PET-MAD relaxed them, and then, with every mass set to 25 u, melted the middle of the stack at 5000 K, held it at 3200 K for 4.5 ps, cooled it to 1400 K in 9 ps and then to 100 K, and relaxed it. r²SCAN in VASP at 420 eV (PAW, Γ point, dipole correction) then relaxed it for up to 12 steps, towards 0.12 eV/Å. Atoms tagged 0 stayed where the potentials put them, and those tagged 2 moved as one body. A threshold shift is the vacuum step of a blank, which is the same stack with a layer of HfO₂, less this stack's. The learned potential is poor for open 4f shells, so it melted Y in place of Eu, and only the DFT relaxation tells the two apart. There Eu is trivalent, with its 4f electrons held in the core, so their levels are left out of the gap. Our DFT code has no PAW file of Eu, Gd or Yb with 4f in the core, so VASP calculated these cells. The undoped ones are our DFT code's.", "check_against_measurements": "This method missed its check: for six elements, differences between mean shifts were 0.32 V off, where 0.25 was allowed and predicting no change gives 0.44. That supports a large change's direction, and not its size. The other quantities are unchecked. No measured shift was compared for Eu.", "limits": "There is no silicon channel, gate metal or fixed charge, and the layer was put at the interface by hand. The potentials have no explicit long-range electrostatics. PET-MAD's energies favour large dipoles more than r²SCAN's do, so it probably exaggerates differences between layers. The slab's free faces can set its gap. The melt's height is fixed by an assumed volume for each oxide, which the added thickness mostly repeats.", "note": "This is one small glass. Its step scatters from glass to glass by 0.6 to 1.2 V, depending on the layer, so only the mean of many is a prediction. A state's shares are of its weight inside VASP's PAW spheres, and another division would give other shares.", "zero_of_the_shifts": "The blank only adds HfO₂ to HfO₂, which should shift nothing, yet its vacuum step lies 0.26 ± 0.05 V from that of the stack with no layer, for an unknown cause. So the zero of these shifts is unsure by about that much, and those from the blank were mostly more negative than the measured ones.", "threshold_shift_of_all_cells_V": {"mean": -0.453, "standard_error": 0.068, "cells": 128, "mean_from_the_stack_with_no_layer": -0.188}, "r2SCAN": {"vacuum_step_hafnia_less_silica_eV": -0.977, "slab_gap_eV": 4.252, "highest_filled_state_shares": {"Si": 0.0, "O": 0.91, "Hf": 0.06, "Eu": 0.02, "La": 0.01}, "lowest_empty_state_shares": {"Si": 0.0, "O": 0.17, "Hf": 0.66, "Eu": 0.17, "La": 0.0}, "threshold_shift_V": -0.94, "largest_force_left_eV_per_angstrom": 0.225, "dopants": {"Eu": {"effective_coordination_number": 5.26, "oxygen_bond_angstrom": 2.31, "share_of_its_oxygens_on_Si": 0.17, "share_of_its_oxygens_on_Hf": 0.86}, "La": {"effective_coordination_number": 6.16, "oxygen_bond_angstrom": 2.503, "share_of_its_oxygens_on_Si": 0.15, "share_of_its_oxygens_on_Hf": 0.92}}, "Si_O_Si_bridges": 45, "oxygens_on_one_Si": 6, "O_O_bonds": 0}, "structure_from_the_learned_potentials": {"cell_angstrom": [10.5, 10.5, 29.0], "elements": "Si Si O O Si O Si O O O O O Si O O O Si O O O O Si O O Si O O O O O Si O O O O O O Si O O Si O O O Si O O O O O O Si O Si O O O Si O Si Si O Si Si Si Si Si O Si O Si O O O O Hf O Hf O O Hf O O Hf Hf Hf O Hf Hf O Hf O O O O O O O O Hf Hf O O O Hf Hf O Hf O O O O O Hf O O Hf Hf O O O Hf O O O O O Hf O O O Hf Hf O O O O Hf Hf Hf O O O O O Eu O O Eu Eu Eu O La O La Eu Eu O O O O O O O", "tags": "11101100101010010100111100111001100011101110011100100000011110100000011022212222111112112111122221212221221222112112221111211121112221221121212111111111111111111111", "positions_angstrom": [[10.431, 9.008, 10.347], [9.703, 3.858, 11.326], [9.59, 7.743, 9.757], [8.092, 8.083, 7.572], [0.187, 2.697, 8.844], [7.491, 0.558, 12.853], [3.524, 4.917, 7.598], [3.116, 3.634, 6.653], [1.094, 9.592, 9.308], [4.098, 6.416, 5.106], [4.206, 3.07, 11.206], [0.769, 2.7, 5.677], [2.292, 8.765, 12.109], [2.774, 8.664, 6.076], [2.64, 6.227, 7.239], [7.661, 1.504, 9.557], [5.498, 5.743, 5.738], [0.173, 3.826, 10.019], [1.29, 6.825, 5.15], [4.812, 10.078, 5.67], [3.141, 8.986, 10.708], [4.444, 4.404, 10.33], [10.36, 4.577, 12.609], [2.957, 0.961, 10.204], [6.309, 0.128, 5.864], [5.06, 5.32, 7.245], [5.36, 6.519, 13.169], [3.983, 5.663, 11.196], [3.409, 4.437, 9.104], [6.863, 2.955, 7.307], [2.055, 2.389, 6.633], [5.199, 1.836, 9.174], [2.341, 9.86, 13.274], [10.346, 6.828, 7.491], [1.585, 2.335, 8.191], [8.13, 5.674, 8.585], [9.228, 2.264, 11.605], [6.048, 10.383, 12.813], [5.125, 0.682, 11.706], [6.619, 6.899, 5.682], [8.954, 1.101, 10.418], [9.264, 10.07, 10.849], [6.776, 6.749, 10.783], [3.594, 10.123, 8.105], [2.75, 7.057, 5.845], [8.322, 4.635, 11.012], [5.985, 4.5, 9.822], [6.122, 8.849, 12.23], [6.418, 1.572, 5.105], [9.166, 7.465, 5.25], [7.557, 5.466, 16.084], [3.431, 10.082, 6.499], [10.021, 4.987, 5.74], [7.791, 7.989, 5.965], [2.642, 0.963, 6.135], [6.151, 4.342, 5.131], [6.517, 0.387, 7.449], [3.83, 6.156, 12.704], [0.724, 8.544, 11.673], [2.683, 10.014, 9.506], [4.411, 1.575, 10.586], [9.66, 3.036, 7.66], [7.302, 5.416, 10.019], [9.029, 7.041, 8.411], [10.364, 6.546, 5.88], [6.956, 3.012, 5.674], [6.589, 1.735, 8.335], [8.534, 3.008, 5.278], [9.867, 3.431, 6.085], [10.218, 1.319, 9.464], [6.601, 7.326, 12.32], [7.341, 9.453, 5.412], [5.995, 7.382, 23.889], [8.387, 9.131, 21.882], [3.187, 0.382, 23.836], [1.422, 4.19, 14.036], [5.666, 2.132, 22.078], [9.804, 0.378, 22.367], [5.994, 0.383, 23.889], [3.138, 9.133, 21.88], [8.022, 7.316, 17.029], [0.215, 9.57, 17.793], [1.66, 4.828, 19.07], [4.811, 9.25, 15.908], [0.813, 4.932, 17.077], [7.138, 9.131, 23.466], [4.669, 5.654, 18.233], [8.658, 2.087, 19.758], [4.553, 7.382, 22.362], [7.887, 9.178, 17.992], [3.302, 10.403, 18.641], [6.933, 1.058, 19.581], [9.06, 1.602, 17.863], [5.666, 5.631, 22.077], [3.137, 2.133, 21.88], [0.745, 0.379, 23.892], [3.137, 5.635, 21.88], [2.958, 10.212, 16.526], [8.435, 3.883, 23.841], [5.473, 2.366, 19.1], [1.89, 5.629, 23.467], [5.994, 3.883, 23.891], [0.415, 9.131, 22.079], [0.454, 5.702, 15.093], [7.14, 5.631, 23.468], [1.89, 2.13, 23.467], [2.332, 6.392, 17.177], [7.139, 2.131, 23.468], [0.745, 3.88, 23.895], [3.186, 3.882, 23.835], [1.717, 0.484, 19.784], [10.021, 6.59, 17.571], [8.387, 2.133, 21.883], [5.943, 5.508, 19.788], [1.766, 3.56, 15.906], [3.187, 7.382, 23.838], [9.802, 7.38, 22.368], [4.554, 3.883, 22.363], [0.068, 0.181, 15.251], [3.656, 7.769, 15.438], [4.737, 7.189, 20.235], [2.97, 6.45, 19.088], [0.415, 5.63, 22.08], [6.19, 2.902, 17.316], [10.01, 3.58, 20.282], [10.108, 7.519, 20.259], [0.414, 2.13, 22.082], [9.081, 10.304, 16.749], [3.526, 1.959, 18.495], [2.325, 8.409, 19.08], [0.746, 7.38, 23.892], [1.891, 9.129, 23.466], [9.803, 3.88, 22.368], [7.196, 3.802, 19.663], [8.436, 7.382, 23.842], [8.436, 0.38, 23.84], [4.626, 0.301, 20.192], [0.469, 9.301, 19.717], [4.554, 0.383, 22.364], [8.078, 3.022, 16.582], [5.665, 9.133, 22.076], [9.663, 0.361, 20.278], [8.387, 5.634, 21.882], [5.277, 10.313, 14.271], [8.785, 3.403, 14.711], [1.985, 2.67, 19.991], [9.155, 8.382, 15.781], [1.052, 2.325, 13.559], [2.037, 0.848, 14.76], [6.416, 9.402, 19.655], [9.367, 5.573, 19.498], [7.913, 7.011, 13.134], [4.873, 5.875, 15.884], [3.273, 5.005, 13.72], [1.171, 8.172, 16.105], [9.191, 1.417, 13.847], [8.878, 5.558, 14.28], [7.417, 6.611, 18.99], [4.575, 3.877, 20.231], [2.768, 7.348, 12.74], [9.577, 4.062, 17.589], [7.979, 1.12, 15.681], [5.056, 9.566, 17.937], [6.176, 7.757, 16.188]]}, "structure_after_r2SCAN": {"cell_angstrom": [10.5, 10.5, 29.0], "elements": "Si Si O O Si O Si O O O O O Si O O O Si O O O O Si O O Si O O O O O Si O O O O O O Si O O Si O O O Si O O O O O O Si O Si O O O Si O Si Si O Si Si Si Si Si O Si O Si O O O O Hf O Hf O O Hf O O Hf Hf Hf O Hf Hf O Hf O O O O O O O O Hf Hf O O O Hf Hf O Hf O O O O O Hf O O Hf Hf O O O Hf O O O O O Hf O O O Hf Hf O O O O Hf Hf Hf O O O O O Eu O O Eu Eu Eu O La O La Eu Eu O O O O O O O", "tags": "11101100101010010100111100111001100011101110011100100000011110100000011022212222111112112111122221212221221222112112221111211121112221221121212111111111111111111111", "positions_angstrom": [[10.47, 9.003, 10.356], [9.793, 3.901, 11.272], [9.61, 7.756, 9.748], [8.092, 8.083, 7.572], [0.182, 2.673, 8.836], [7.632, 0.668, 12.585], [3.524, 4.917, 7.598], [3.116, 3.634, 6.653], [1.119, 9.596, 9.311], [4.098, 6.416, 5.106], [4.212, 3.09, 11.199], [0.769, 2.7, 5.677], [2.373, 8.753, 12.098], [2.774, 8.664, 6.076], [2.64, 6.227, 7.239], [7.638, 1.49, 9.569], [5.498, 5.743, 5.738], [0.219, 3.859, 9.945], [1.29, 6.825, 5.15], [4.812, 10.078, 5.67], [3.199, 8.976, 10.683], [4.496, 4.415, 10.317], [10.543, 4.598, 12.515], [2.964, 0.964, 10.21], [6.309, 0.128, 5.864], [5.06, 5.32, 7.245], [5.501, 6.609, 13.103], [4.102, 5.716, 11.152], [3.441, 4.447, 9.106], [6.863, 2.955, 7.307], [2.055, 2.389, 6.633], [5.179, 1.868, 9.135], [2.49, 9.83, 13.271], [10.346, 6.828, 7.491], [1.585, 2.335, 8.191], [8.13, 5.674, 8.585], [9.299, 2.336, 11.549], [6.199, 10.453, 12.683], [5.182, 0.714, 11.644], [6.619, 6.899, 5.682], [8.925, 1.102, 10.46], [9.334, 10.079, 10.878], [6.834, 6.779, 10.724], [3.594, 10.123, 8.105], [2.75, 7.057, 5.845], [8.406, 4.698, 11.027], [6.051, 4.468, 9.843], [6.28, 8.919, 12.123], [6.418, 1.572, 5.105], [9.166, 7.465, 5.25], [7.722, 5.448, 15.994], [3.431, 10.082, 6.499], [10.021, 4.987, 5.74], [7.791, 7.989, 5.965], [2.642, 0.963, 6.135], [6.151, 4.342, 5.131], [6.517, 0.387, 7.449], [3.977, 6.199, 12.667], [0.794, 8.547, 11.674], [2.704, 10.015, 9.508], [4.417, 1.601, 10.559], [9.66, 3.036, 7.66], [7.347, 5.416, 10.024], [9.029, 7.041, 8.411], [10.364, 6.546, 5.88], [6.956, 3.012, 5.674], [6.589, 1.735, 8.335], [8.534, 3.008, 5.278], [9.867, 3.431, 6.085], [10.172, 1.314, 9.454], [6.737, 7.393, 12.247], [7.341, 9.453, 5.412], [6.278, 7.274, 23.733], [8.671, 9.023, 21.726], [3.471, 0.274, 23.681], [1.654, 4.165, 13.854], [5.949, 2.024, 21.922], [10.088, 0.27, 22.211], [6.278, 0.275, 23.734], [3.421, 9.025, 21.724], [8.308, 7.31, 16.896], [0.499, 9.494, 17.672], [1.903, 4.792, 18.878], [5.081, 9.233, 15.785], [1.091, 4.887, 16.878], [7.422, 9.023, 23.311], [4.961, 5.559, 18.07], [8.932, 1.968, 19.621], [4.836, 7.274, 22.207], [8.217, 9.122, 17.847], [3.606, 10.289, 18.537], [7.221, 0.967, 19.406], [9.361, 1.549, 17.726], [5.949, 5.523, 21.921], [3.42, 2.025, 21.724], [1.029, 0.271, 23.737], [3.42, 5.527, 21.724], [3.244, 10.139, 16.45], [8.719, 3.775, 23.685], [5.754, 2.258, 18.968], [2.174, 5.521, 23.312], [6.278, 3.775, 23.735], [0.699, 9.023, 21.924], [0.766, 5.672, 14.937], [7.423, 5.523, 23.312], [2.174, 2.022, 23.311], [2.638, 6.299, 16.991], [7.423, 2.023, 23.312], [1.028, 3.772, 23.739], [3.469, 3.774, 23.68], [2.02, 0.349, 19.661], [10.299, 6.525, 17.379], [8.67, 2.025, 21.727], [6.221, 5.42, 19.632], [1.992, 3.465, 15.698], [3.47, 7.274, 23.683], [10.086, 7.272, 22.212], [4.837, 3.775, 22.207], [0.355, 0.196, 15.19], [3.96, 7.753, 15.308], [5.006, 7.071, 20.09], [3.252, 6.358, 18.884], [0.698, 5.522, 21.925], [6.46, 2.79, 17.191], [10.302, 3.441, 20.131], [10.398, 7.438, 20.12], [0.698, 2.022, 21.926], [9.397, 10.259, 16.627], [3.833, 1.837, 18.347], [2.608, 8.3, 18.912], [1.03, 7.272, 23.736], [2.175, 9.021, 23.31], [10.086, 3.772, 22.212], [7.498, 3.723, 19.492], [8.719, 7.274, 23.686], [8.72, 0.272, 23.684], [4.923, 0.221, 20.066], [0.768, 9.199, 19.579], [4.838, 0.275, 22.208], [8.34, 2.941, 16.465], [5.949, 9.025, 21.921], [9.955, 0.259, 20.13], [8.67, 5.526, 21.726], [5.522, 10.385, 14.183], [8.993, 3.378, 14.602], [2.224, 2.58, 19.84], [9.444, 8.343, 15.625], [1.275, 2.318, 13.362], [2.336, 0.95, 14.744], [6.738, 9.245, 19.547], [9.649, 5.464, 19.324], [8.061, 7.08, 13.041], [5.248, 5.858, 15.747], [3.513, 4.992, 13.66], [1.498, 8.143, 15.956], [9.443, 1.373, 13.711], [9.108, 5.615, 14.192], [7.656, 6.572, 18.838], [4.878, 3.783, 20.081], [2.836, 7.322, 12.718], [9.87, 3.998, 17.369], [8.243, 1.047, 15.569], [5.332, 9.444, 17.816], [6.496, 7.801, 16.028]]}, "run_times": ["melt and quench of 2 cells with the learned potential PET-MAD, 64 runs (164 atoms): 1,841 to 7,386 s each on 4 vCPUs (AMD EPYC, Intel Xeon).", "r²SCAN relaxation in VASP, 128 runs (164 atoms): 1,684 to 7,032 s each on 16 vCPUs (AMD EPYC, Intel Xeon).", "HSE06 single point in VASP, 4 runs (164 atoms): 1,469 to 5,395 s each on 16 vCPUs (AMD EPYC, Intel Xeon)."]}